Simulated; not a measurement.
{"formula": "Cu6NbVTe8", "space_group": "P-42m", "property": "point defect", "of": {"defect": "Mg on Cu's site", "site": ["Cu", "2f", 0.5, 0, 0.5]}, "method": {"name": "r²SCAN+rVV10 supercell at one k-point, searched from several starting structures in PBEsol, corrected for its size, and set against HSE06's band edges", "program": "VASP 6.6.1, with our DFT code for the band edges and the permittivity, and pydefect 0.10.1 for the correction"}, "notes": ["Charges from +1 to −3 were calculated, in a supercell of 64 atoms whose images lie 11.8 Å apart. There, at one mean-value k-point, away from Γ, VASP relaxed 24 defect structures with PBEsol, and then, with r²SCAN+rVV10, the best at each charge that the defect held. A relaxation stops, often at its first step in the second functional, once it is predicted to gain under 4 meV more in the first or 8 meV in the second, and that gain is counted. One that runs out of steps may have up to 50 meV left. The size correction (after Kumagai and Oba) uses a static permittivity of 10.5 to 10.6 by axis. Of three sites it is on the one that is lowest at a charge of +1, by 0.01 and 0.05 eV in PBEsol. Its other charges were started only there, and on another site its levels may differ.", "Each charge's spin was chosen at a k-point that splits degenerate levels, and in PBEsol unless another came close there, so a higher one may be the true one. Only the nearest neighbours are listed, so longer bonds may be left out.", "The remaining notes are on the crystal's structure and ground state.", "r²SCAN+rVV10 puts Cu's and Ag's filled d levels too high, so such a compound's gap is typically 0.6 to 1.1 eV too narrow, and can close."], "caution": "Some of these results are doubtful; see the notes after them.", "structure": {"cell": {"a": 5.877, "c": 11.739}, "sites": [["Cu", "2e", 0.5, 0, 0], ["Cu", "2f", 0.5, 0, 0.5], ["Cu", "2g", 0, 0, 0.2506], ["Nb", "1a", 0, 0, 0], ["V", "1c", 0, 0, 0.5], ["Te", "4n", 0.252, 0.252, 0.3745], ["Te", "4n", 0.2606, 0.2606, 0.8691]], "relaxed_in": "r²SCAN+rVV10", "starting_structure": "a guess, made by putting other elements into another crystal's structure, and relaxing or resizing it with learned potentials"}, "values": {"host_band_gap_eV": 1.35, "stable_charges": [1, 0, -1], "transition_levels": [{"charges": "+1/0", "above_valence_band_eV": 0.5, "below_conduction_band_eV": 0.85}, {"charges": "0/-1", "above_valence_band_eV": 0.85, "below_conduction_band_eV": 0.5}], "formation_energy_with_fermi_level_at_valence_band_top_eV": {"+1": 0.72, "0": 1.21, "-1": 2.06, "-2": 3.47}, "formation_energy_with_fermi_level_in_mid_gap_eV": 1.21, "growth_for_these_energies": {"favours_the_defect": "most", "chemical_potentials_from_elements_at_0_K_eV": {"Mg": -1.77, "Cu": 0.0}, "in_equilibrium_with": ["elemental Cu", "solid Cu₃NbTe₄ from the Materials Project", "solid MgTe from the Materials Project", "solid VTe₂ (structure by analogy)"]}, "unpaired_electrons": {"+1": 0, "0": 1, "-1": 2}, "capture_of_a_carrier": {"charge_before": -1, "captures": "hole", "zero_phonon_line_eV": 0.85, "relaxation_energy_eV": 0.05, "mean_phonon_energy_meV": null, "huang_rhys_factor": null, "classical_barrier_to_nonradiative_capture_eV": null, "emission_peak_if_radiative_eV": 0.8, "emission_width_at_300_K_eV": 0.12}}, "ground_state": {"method": "r²SCAN+rVV10", "program": "our DFT code", "energy_above_hull_meV_per_atom": 0, "magnetic_order": "none"}, "notes_on_the_results": {"notes": ["Aligned by the mean electrostatic potential, HSE06's valence-band top lies 0.33 eV below r²SCAN+rVV10's, and its conduction-band bottom 0.23 eV above r²SCAN+rVV10's, whose gap is 0.79 eV with the supercell's settings. These values leave out spin–orbit coupling, which narrows the ground state's gap by 0.08 eV. Unless it is said below, a deep level stays put while those edges move, so its depth changes by that edge's shift.", "At a charge of +1, it has 4 Te at 2.71 Å and 2 V at 3.07 Å, where Cu had 4 Te at 2.55 Å and 2 V at 2.94 Å. At a charge of 0, with one unpaired electron and 62% of the atoms' spin on two V, it has 4 Te at 2.70 Å and 2 V at 3.07 Å, where Cu had 4 Te at 2.55 Å and 2 V at 2.94 Å. At a charge of −1, with two unpaired electrons and 76% of the atoms' spin on two V, it has 4 Te at 2.70 Å and 2 V at 3.05 Å, where Cu had 4 Te at 2.55 Å and 2 V at 2.94 Å.", "At a charge of −1 the defect can capture a hole from the valence-band top, which frees 0.85 eV. The atoms then move, by 1.5 amu^½ Å in mass-weighted distance, and give 0.05 eV to phonons, so the emission peaks at 0.80 eV. They relax too little within the cell for the phonons' energy to be told from noise, but by a classical estimate the band is 0.12 eV wide at half its height at 300 K. As it came, that energy is 17 meV, for a Huang–Rhys factor of 3.1, which is only for information. The two states' parabolas cross 3.0 eV up, which is the classical barrier to capture without light. Any error in HSE06's gap passes into these energies. With so little relaxation the barrier can't be told from noise either. In our tests in GaN, this method's emission peaks were 0.15 to 0.9 eV too low."], "on_the_method": {"known_error": "Twenty donors' levels were 0.15 eV from measured ones on average, but the seven deeper than 0.1 eV were 0.4 off and the worst 1.4; formation energies were 0.5 eV off for Schottky and Frenkel pairs, nearly all in halides, and a like calculation of neutral oxygen vacancies was 0.8 eV off."}}, "run_times": {"this_property": ["Our DFT code, r²SCAN single point, 2 runs (16 atoms): 22 s (32 k-points) and 39 s (100 k-points) on 4 vCPUs (AMD EPYC).", "Our DFT code, r²SCAN single point with band energies (16 atoms, 64 k-points, bands at 59 k-points): 23 s on 16 vCPUs (AMD EPYC).", "Our DFT code, r²SCAN single point with band energies, 2 runs (16 atoms): 32 s (64 k-points, bands at 13 k-points) and 33 s (75 k-points, bands at 4 k-points) on 4 vCPUs (AMD EPYC).", "Our DFT code, HSE06 single point with band energies (16 atoms, 75 k-points, bands at 5 k-points): 3.9 min on 32 vCPUs (AMD EPYC).", "Our DFT code, r²SCAN DFPT Γ-point phonons, permittivity and Born charges with their ground state (16 atoms, 64 k-points, further k-points of its own for the field's response): 2.1 min on 16 vCPUs (AMD EPYC).", "pydefect, finite-size charge corrections, 25 runs: 2 to 3 s each on 4 vCPUs, summing to 53 s.", "Its runs, timed or not, include those on the perfect crystal, and any on an element, but not those behind its hull of competing phases."]}}